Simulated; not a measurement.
{"formula": "Ca8As5I", "space_group": "I-4", "property": "spin–orbit splittings at the band edges", "method": {"name": "r²SCAN with spin–orbit coupling", "program": "dft", "known_error": "In our tests on 11 semiconductors with no atom heavier than tellurium, r²SCAN's split-off energies were typically 5% under the measured ones (in Carrier and Wei, arXiv:cond-mat/0403409), while its gaps are usually too narrow, and its spin splittings have had only one test against measurement (Sakano et al., arXiv:1205.3005)."}, "notes": ["The bands, and so the gap, were made self-consistent with spin–orbit coupling, with no atom moved.", "Coordinates of k are in the reciprocal axes of the conventional cell.", "The remaining notes are on the crystal's structure and ground state.", "The gap in r²SCAN+rVV10 is typically 20 to 30% too narrow, by our tests."], "values": {"r²SCAN_gap_without_the_coupling_eV": 1.88, "r²SCAN_gap_with_the_coupling_eV": 1.79, "valence_top_at": "Γ", "conduction_bottom_at": "near k = (0.27, 0.69, 0.13)", "valence_split_off_energy_eV": 0.26, "valence_spin_splitting_meV": 0, "valence_spin_splitting_coefficient_α_eV_Å": "under 0.05", "conduction_spin_splitting_meV": 2}, "structure": {"cell": {"a": 9.034, "c": 8.933}, "sites": [["Ca", "8g", 0.0697, 0.3086, 0.9298], ["Ca", "8g", 0.0771, 0.1615, 0.3079], ["As", "2a", 0, 0, 0], ["As", "8g", 0.1342, 0.2479, 0.6191], ["I", "2c", 0, 0.5, 0.25]], "relaxed_in": "r²SCAN+rVV10", "starting_structure": "a calculated one from the Alexandria database"}, "ground_state": {"method": "r²SCAN+rVV10", "program": "dft", "energy_above_hull_meV_per_atom": 2, "magnetic_order": "none"}, "notes_on_the_results": {"notes": ["Without the coupling, the valence edge at Γ has three levels within 101 meV. With it, the second pair of levels there lies 52 meV lower than the first, and the third 297 meV lower. That fits one threefold level which the crystal field has split, with a split-off energy of 256 meV, though the levels' orbitals weren't examined.", "Without the coupling, the conduction edge isn't a threefold level that lies clear of the other bands, so it gets no split-off energy.", "Spins at the valence edge: the band's two branches lie within 1 meV of each other. Near Γ they have no splitting that is linear in k, or one with a coefficient under 0.05 eV Å. The fit gives about 0.006, which is too small to be resolved here.", "Spins at the conduction edge: the band's two branches lie 2.4 meV apart. The edge is a valley away from the k-points at which time reversal makes them meet, so it has no linear coefficient."]}, "run_times": {"this_property": ["r²SCAN single point, 2 runs (14 atoms): 10 s (3×3×3 k-mesh) and 15 s (96 k-points) on 4 vCPUs (AMD EPYC).", "r²SCAN single point with band energies (14 atoms, 3×3×3 k-mesh, bands at 44 k-points): 13 s on 16 vCPUs (Intel Xeon).", "r²SCAN single point with band energies, 3 runs (14 atoms, 3×3×3 k-mesh): from 22 s (bands at 19 k-points) to 33 s (bands at 30 k-points) on 4 vCPUs (AMD EPYC), summing to 81 s.", "r²SCAN+SOC single point with band energies (14 atoms, 3×3×3 k-mesh, with a search for the band edges over many further k-points): 84 s on 16 vCPUs (Intel Xeon).", "Together these used 33 vCPU-minutes."]}}